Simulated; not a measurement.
{"formula": "LaHfTiIr2", "space_group": "I-4m2", "property": "plasma frequency and Fermi velocity", "method": {"name": "r²SCAN", "program": "The DFT code and BoltzTraP2 26.3.1", "known_error": "In our tests on 28 metals, its plasma frequencies missed the measured ones by 13% in the median and were mostly too high, most of all in the magnets Fe and FeSn, at 1.7 and 2.6 times the measured."}, "notes": ["BoltzTraP2 interpolated the bands from 1183 irreducible k-points. The sums over the Fermi surface are at 300 K, without spin–orbit coupling. The plasma frequency is Drude's, unscreened. All electrons are taken to have one mean free path λ, which isn't calculated. Correlations that make electrons heavier are left out."], "values": {"plasma_frequency_eV": 3.43, "rms_fermi_velocity_1e5_m_per_s": 3.28, "resistivity_times_mean_free_path_1e-16_ohm_m2": 14.7, "lowest_plasma_frequency_eV": 2.93, "highest_plasma_frequency_eV": 3.66, "resistivity_times_mean_free_path_along_best_axis_1e-16_ohm_m2": 13.1, "resistivity_times_mean_free_path_along_worst_axis_1e-16_ohm_m2": 19.4}, "structure": {"cell": {"a": 4.402, "c": 10.976}, "sites": [["La", "2a", 0, 0, 0], ["Hf", "2c", 0, 0.5, 0.25], ["Ti", "2d", 0, 0.5, 0.75], ["Ir", "4e", 0, 0, 0.379]], "relaxed_in": "r²SCAN", "starting_structure": "a calculated one from the Alexandria database"}, "ground_state": {"method": "r²SCAN", "program": "dft", "energy_above_hull_meV_per_atom": 20, "magnetic_order": "none"}, "notes_on_the_results": {"notes": ["The plasma frequency is 3.66 eV in the ab plane and 2.93 along c, with a root mean square of 3.43. On their own k-mesh, these sums have 0.89 states per eV and atom at the Fermi level.", "The resistivity times λ is 13.1 × 10⁻¹⁶ Ω m² in the ab plane and 19.4 along c, with a harmonic mean of 14.7."]}, "run_times": {"this_property": ["r²SCAN single point with band energies, 5 runs (5 atoms, 400 k-points): from 17 s (bands at 89 k-points) to 42 s (bands at 320 k-points) on 4 vCPUs (AMD EPYC), summing to 2.5 min.", "r²SCAN single point with band energies, 2 runs (5 atoms, 400 k-points): 12 s (bands at 444 k-points) and 22 s (bands at 1,183 k-points) on 16 vCPUs (AMD EPYC).", "BoltzTraP2, band interpolation and Boltzmann transport, 4 runs (5 atoms, 5 bands): from 3 s (89 irreducible k-points) to 9 s (1,183 irreducible k-points) on 4 vCPUs (Intel Xeon), summing to 19 s.", "Together these used 20 vCPU-minutes."]}}